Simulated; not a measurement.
{"formula": "MgMn2S4", "space_group": "Imma", "property": "orbital make-up of the electronic states", "method": {"name": "r²SCAN, with Löwdin's projections of the states", "program": "our DFT code", "known_error": "In our tests on 61 crystals, our DFT code and VASP agreed within 0.05 eV on a centre and 1 point on a share nine times in ten, but another choice of orbitals often changes a share by 10 to 60% of itself, and typically moves a centre by 0.1 eV, or by 0.3 for an early metal's d and 0.7 for a metal's p."}, "notes": ["Our DFT code projects the states on free atoms' orbitals, made orthogonal by Löwdin's method, and our own script averages over energy, so counts and shares are approximate.", "A shell's centre is the mean energy of the middle 80% of its filled states, over all its element's atoms, and its marks are the means around their 10% and 90% points. Its count includes its share of the bonds, so a formally empty shell has one too.", "Energies are from the valence-band top, and states are counted down to −12 eV, or −17 for S 3p. A shell may have gaps between its marks, so its centre is a mean and needn't be a level. Weight in a distant band can pull a mark far out, and the centre too.", "The shares of the highest filled and the lowest empty state are means over any states that are degenerate with them. Those within 0.3 eV can differ, since a flatter band nearby can outweigh that state.", "The rest of the states lies in shells that aren't named, such as most elements' outer s, or in no orbital, as between the atoms. Most metals' empty p shells aren't projected on, so their neighbours' counts and shares take in part of that weight.", "The remaining notes are on the crystal's structure and ground state.", "r²SCAN can choose the wrong magnetic order, or give one to a crystal that really has none."], "caution": "The crystal's structure or ground state is in some doubt; see the notes after the results.", "structure": {"cell": {"a": 7.069, "b": 7.352, "c": 10.174}, "sites": [["Mg", "4a", 0, 0, 0], ["Mn", "4b", 0, 0, 0.5], ["Mn", "4c", 0.25, 0.25, 0.25], ["S", "8h", 0, 0.0316, 0.2507], ["S", "8i", 0.2489, 0.25, 0.4839]], "relaxed_in": "r²SCAN", "starting_structure": "a calculated one from the Materials Project"}, "values": {"filled_shells": {"Mn 3d": {"electrons_per_atom": 5.2, "centre_eV": -3.38, "lower_mark_eV": -5.0, "upper_mark_eV": -1.4}, "S 3p": {"electrons_per_atom": 4.9, "centre_eV": -3.33, "lower_mark_eV": -5.4, "upper_mark_eV": -1.2}}, "shares_within_0.3_eV_of_the_valence_band_top_percent": {"S 3p": 60, "Mn 3d": 36, "the rest": 4}, "shares_within_0.3_eV_of_the_conduction_band_bottom_percent": {"S 3p": 58, "Mn 3d": 37, "the rest": 5}, "shares_of_the_highest_filled_state_percent": {"S 3p": 63, "Mn 3d": 35, "the rest": 2}, "shares_of_the_lowest_empty_state_percent": {"S 3p": 53, "Mn 3d": 41, "the rest": 6}}, "ground_state": {"method": "r²SCAN", "program": "our DFT code", "energy_above_hull_meV_per_atom": 42, "magnetic_order": "antiferromagnetic"}, "notes_on_the_results": {"notes": ["The remaining notes are on the crystal's structure and ground state.", "The crystal's relaxation began in space group C2/m with 14 atoms in the primitive cell, and ended within 0.03 Å of the higher symmetry of space group Imma.", "Learned potentials relaxed some other structures of this formula and put them higher, and DFT didn't calculate them, so one may still be lower.", "In its magnetic order, a distortion shifts atoms by up to 0.05 Å, which is averaged out in the structure that is given.", "Calculated moments can open a gap as narrow as this crystal's in one that is really a metal, as r²SCAN's do in TaSe₂, though a real gap may also be wider."]}, "run_times": {"this_property": ["Our DFT code, r²SCAN single point with density of states (28 atoms, 48 k-points, 384-point k-mesh for the density of states, spin-polarised): 7.8 min on 16 vCPUs (Intel Xeon)."]}}